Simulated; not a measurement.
{"kind": "a ferroelectric domain wall in a random alloy", "material": "Zr₀.₈₀₆Ti₀.₁₉₄O₂", "phase": "the polar orthorhombic phase (Pca2₁), with its long axis a, its polar and spacer layers of oxygen stacked along b, and its polar axis c. Its non-polar parent is taken as the cubic fluorite", "condition": "on its own relaxed lattice", "wall": "180° wall on (010), with the tetragonal pattern kept and the polar layers in register", "domains": "B is A under the operation (−a,b,−c) about a cation's site of the cubic fluorite. The tetragonal pattern is the oxygen columns' alternating shift along a.", "route": "As the wall moves, each oxygen stays within its own tetrahedron of cations.", "method": "Plane-wave PAW DFT at 0 K, with no applied field and no zero-point energy, in the DFT code, whose builds are named with the runs below. The main method is r²SCAN+rVV10, on whose forces the structures were relaxed. The periodic cell has 216 sites and two walls, and is 45 Å long. It holds one random arrangement (number 1), with the guests spread evenly over the planes, and its lattice is the single domain's, relaxed in the host's shape. The wall's energy is the mean of four walls, from two cells in which the domains have changed places, so that the alloy's local preference for either domain cancels. One wall was then put at four places, 5.0 Å apart, which climbing elastic bands join. The learned potential PET-MAD proposed starts and steps. It relaxed 6 shaken copies of each single domain, 11 of each place of the wall and several starting paths for each band, and DFT tried the lowest. A copy of a single domain in which a row had reversed wasn't counted, though in a rich alloy one can be lower. The values in r²SCAN, PBEsol, LDA and HSE06 are single points on the main method's structures, stretched as each one's lattice of the pure host is, which tend to agree better than separate relaxations would. At this wall the LDA can favour the form halfway through a step, where it usually has no point. So its barriers, which count from a band's ends, can lie far under its highest climbs, as they did by 21 to 69% in three alloys that are rich in Zr. In a rich alloy the pure host's stretch leaves the other methods under stress. The DFT code's energies are on a shifted 2×2×1 k-mesh, at a cutoff of 540 eV (510 in HSE06). Its search for lower electronic states was on for each of those points, which were closed shells, without spin.", "numerical_checks": "One arrangement in a small cell is only a sample. Along one series of AlScN the wall's energy strayed from a smooth trend by up to about 20%. Barriers hold only for the cell that is named, since in AlN eight lone defects' effects on one changed by 100% of their mean size, on average, in a cell of twice the area.", "series": ["The 180° wall on (010), with the tetragonal pattern kept and the polar layers in register, moving so that each oxygen stays within its own tetrahedron of cations, in ZrO₂ alloyed with Ti, in arrangement 1, changing the share of its Zr that is replaced", "The 180° wall on (010), with the tetragonal pattern kept and the polar layers in register, moving so that each oxygen stays within its own tetrahedron of cations, in ZrO₂ with about 19% of its Zr replaced, in arrangement 1, changing the guests"], "lab_check": "No measured wall energy, barrier or binding energy was found for HfO₂ or ZrO₂, so these values are unchecked. Of the first twelve 180° walls calculated in Hf₀.₅Zr₀.₅O₂, the main method's lowest is the one that is locally Pbca, which is the one that has been imaged (PMC8814215). That is a weak test, since earlier calculations agree. A preprint's line scans find more La at two of HfO₂'s walls than in the domains (arXiv:2603.15041), and our mark, set beforehand, was that La paired with a vacancy binds by over 0.05 eV at more than half of the walls. It does so at four of the six that were calculated, one of them by only 0.07 eV, and the other two give no binding, since the vacancy hops. That too is weak, as it tests only a sign, and our rule for telling a hop was settled after those runs.", "doubts": ["Some of these results are doubtful; see the notes after them."], "wall_energy_mJ_per_m2": {"r²SCAN+rVV10": 76, "r²SCAN": 55, "PBEsol": 97, "LDA": 118, "HSE06": 41}, "agreement": "The methods agree on the sign of the wall's energy, and span 65% of the largest value.", "frame": "The wall lies in the xy plane, with the domain A above it and B below, and a step moves it upwards, so that B grows. From the non-polar parent, A's cations are shifted against its anions towards +x, and B's towards −x, and at a 90° wall both towards +z as well. A row is a line of atoms along x.", "steps": [{"band": 1, "cations_beside_the_oxygens_that_move": {}, "barrier_upwards_and_downwards_eV": {"r²SCAN+rVV10": [0.078, 0.004], "r²SCAN": [0.047, 0.006], "PBEsol": [0.043, 0.018], "LDA": [0.094, 0.009], "HSE06": [0.014, 0.014]}}, {"band": 2, "cations_beside_the_oxygens_that_move": {"Zr": 13, "Ti": 3}, "barrier_upwards_and_downwards_eV": {"r²SCAN+rVV10": [0.085, 0.066], "r²SCAN": [0.086, 0.074], "PBEsol": [0.041, 0.083], "LDA": [0.076, 0.059], "HSE06": [0.108, 0.094]}}], "in_r²SCAN+rVV10": {"lattice_Å": {"a": 5.277, "b": 4.997, "c": 5.039}, "shift_between_the_domains_as_a_share_of_the_pure_host's": 0.877, "wall's_area_in_the_cell_Å2": 53.2, "pure_host's_wall_energy_mJ_per_m2": 308, "bonds_and_charges": {"about": "An ion's neighbours are the counter-ions within 1.27 times the mean of its three shortest bonds.", "in_a_single_domain": {"O": {"least_and_most_Bader_charge": [-1.36, -1.2]}, "Zr": {"ions_by_number_of_neighbours": {"7": 58}, "shortest_mean_longest_bond_Å": [2.0, 2.162, 2.478], "least_and_most_Bader_charge": [2.68, 2.7]}, "Ti": {"ions_by_number_of_neighbours": {"6": 11, "7": 3}, "shortest_mean_longest_bond_Å": [1.826, 2.029, 2.419], "least_and_most_Bader_charge": [2.35, 2.37]}}, "within_2.9_Å_of_the_walls": {"O": {"least_and_most_Bader_charge": [-1.36, -1.23]}, "Zr": {"ions_by_number_of_neighbours": {"6": 1, "7": 4, "8": 9}, "shortest_mean_longest_bond_Å": [2.002, 2.219, 2.617], "least_and_most_Bader_charge": [2.67, 2.71]}, "Ti": {"ions_by_number_of_neighbours": {"5": 1, "6": 1}, "shortest_mean_longest_bond_Å": [1.853, 1.987, 2.288], "least_and_most_Bader_charge": [2.33, 2.35]}}}}, "gap_on_the_k-mesh,_which_misses_Γ,_in_a_single_domain_and_with_the_walls_eV": {"r²SCAN+rVV10": [3.26, 3.52], "HSE06": [4.51, 4.79]}, "structure_in_r²SCAN+rVV10": {"about": "The atoms within 2.9 Å of the plane where the domains were joined, in Å.", "cell": [[5.039, 5.277, 0.0], [-5.039, 5.277, 0.0], [-0.24, -0.154, 45.177]], "atoms": ["O 1.142 1.620 -2.619", "O -1.376 6.252 -2.407", "O 0.965 4.313 -2.335", "O 3.506 3.656 -2.501", "O 1.121 6.897 -2.487", "O -1.379 1.024 -2.564", "O -4.078 4.257 -2.578", "O -1.614 3.623 -2.721", "Zr -0.189 -0.005 -1.218", "Zr 2.325 2.594 -1.234", "Ti -0.110 5.393 -1.280", "Zr -2.647 2.661 -1.272", "O 1.083 1.030 0.000", "O -1.497 6.930 0.148", "O 1.296 3.629 0.184", "O 3.732 4.283 0.148", "O 1.018 6.265 -0.041", "O -1.426 1.627 -0.019", "O -3.852 3.684 0.003", "O -1.264 4.340 -0.210", "Zr -0.082 2.622 1.272", "Zr -2.558 5.254 1.205", "Zr -0.175 8.000 1.314", "Zr 2.275 5.274 1.305", "O 1.246 1.691 2.592", "O -1.327 6.240 2.645", "O 0.846 4.381 2.528", "O 3.490 3.576 2.707", "O 1.202 6.938 2.428", "O -1.318 0.993 2.505", "O -4.012 4.297 2.445", "O -1.599 3.591 2.221"]}, "notes_on_the_results": {"doubts": ["As those two cells relaxed, 6 of their 36 rows moved by over a third of a reversal, so the walls aren't all flat.", "From 1 of its four places the wall slid to another, or rows away from it reversed, so no mean barrier is given."]}, "run_times": ["r²SCAN+rVV10 relaxation of the unit cell, with starts or steps proposed by the learned potential PET-MAD, and its Berry phases (12 atoms): 42 s on 8 vCPUs (AMD EPYC).", "r²SCAN+rVV10 relaxations and elastic bands of a clean wall in the DFT code, with starts or steps proposed by the learned potential PET-MAD and a rough term for long-range fields (108 atoms): 2,307 s on 16 vCPUs (AMD EPYC).", "r²SCAN+rVV10 single points, with a search for lower electronic states, 2 runs (108 to 216 atoms): 869 to 2,865 s each on 16 vCPUs (AMD EPYC, Intel Xeon).", "r²SCAN+rVV10 relaxations of the alloy's two single domains, in the DFT code, with starts or steps proposed by the learned potential PET-MAD (216 atoms): 1,406 s on 16 vCPUs (Intel Xeon).", "r²SCAN+rVV10 relaxations of the alloy with the wall at one place, in the DFT code, with starts or steps proposed by the learned potential PET-MAD, 5 runs (216 atoms): 345 to 1,984 s each on 16 vCPUs (AMD EPYC, Intel Xeon).", "r²SCAN+rVV10 elastic bands of one step of the wall, in the DFT code, with starts or steps proposed by the learned potential PET-MAD, 2 runs (216 atoms): 2,922 to 6,452 s each on 16 vCPUs (Intel Xeon).", "r²SCAN relaxation of the unit cell, with starts or steps proposed by the learned potential PET-MAD, and its Berry phases (12 atoms): 49 s on 8 vCPUs (AMD EPYC).", "r²SCAN single points, with a search for lower electronic states (216 atoms): 3,828 s on 16 vCPUs (Intel Xeon).", "PBEsol relaxation of the unit cell, with starts or steps proposed by the learned potential PET-MAD, and its Berry phases (12 atoms): 51 s on 8 vCPUs (AMD EPYC).", "PBEsol single points, with a search for lower electronic states (216 atoms): 472 s on 16 vCPUs (AMD EPYC).", "LDA relaxation of the unit cell, with starts or steps proposed by the learned potential PET-MAD, and its Berry phases (12 atoms): 42 s on 8 vCPUs (AMD EPYC).", "LDA single points, with a search for lower electronic states (216 atoms): 310 s on 16 vCPUs (Intel Xeon).", "HSE06 relaxation of the unit cell, with starts or steps proposed by the learned potential PET-MAD (12 atoms): 51 s on 8 vCPUs (AMD EPYC).", "HSE06 single points, with a search for lower electronic states (216 atoms): 186 s on one H100."]}